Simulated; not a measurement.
{"formula": "TlAgF2", "space_group": "Amm2", "property": "spin–orbit splittings at the band edges", "method": {"name": "r²SCAN with spin–orbit coupling", "program": "dft", "known_error": "In our tests on 11 semiconductors with no atom heavier than tellurium, r²SCAN's split-off energies were typically 5% under the measured ones (in Carrier and Wei, arXiv:cond-mat/0403409), while its gaps are usually too narrow, and its spin splittings have had only one test against measurement (Sakano et al., arXiv:1205.3005)."}, "notes": ["The bands, and so the gap, were made self-consistent with spin–orbit coupling, with no atom moved.", "Coordinates of k are in the reciprocal axes of the conventional cell.", "The remaining notes are on the crystal's structure and ground state.", "r²SCAN puts Cu's and Ag's filled d levels too high, so such a compound's gap is typically 1 to 2 eV too narrow, and can close."], "values": {"r²SCAN_gap_without_the_coupling_eV": 1.51, "r²SCAN_gap_with_the_coupling_eV": 1.42, "valence_top_at": "near k = (0.5, 0.17, 0)", "conduction_bottom_at": "near k = (0, 0.01, 1)", "valence_spin_splitting_meV": 57, "conduction_spin_splitting_meV": 9, "conduction_spin_splitting_coefficient_α_eV_Å": 0.19}, "structure": {"cell": {"a": 3.459, "b": 3.673, "c": 10.587}, "sites": [["Tl", "2a", 0, 0, 0], ["Ag", "2b", 0.5, 0, 0.2193], ["F", "2a", 0, 0, 0.7783], ["F", "2b", 0.5, 0, 0.4371]], "relaxed_in": "r²SCAN", "starting_structure": "a calculated one from the Open Quantum Materials Database"}, "ground_state": {"method": "r²SCAN", "program": "dft", "energy_above_hull_meV_per_atom": 52, "magnetic_order": "none"}, "notes_on_the_results": {"notes": ["Without the coupling, neither edge is a threefold level that lies clear of the other bands, so no split-off energy is given.", "Spins at the valence edge: the band's two branches lie 57 meV apart, with their spins along [1 0 0]. The edge is a valley away from the k-points at which time reversal makes them meet, so it has no linear coefficient. Of such points the band comes nearest to the edge at the zone-boundary point k = (0.5, 0, 0), 39 meV lower, near which its branches part by 2αk, with α of 0.23 eV Å along [1 0 0], 0.13 along [0 1 0], and next to nothing at right angles to both.", "Spins at the conduction edge: the band's two branches lie 9.2 meV apart. The edge lies 0.024 Å⁻¹ from the zone-boundary point k = (0, 0, 1), where time reversal makes them meet, and 1.7 meV lower than the band there. Near that point they part by 2αk, with a linear coefficient α of 0.19 eV Å along [0 1 0], 0.05 along [1 0 0], and next to nothing at right angles to both. The spins keep mostly to one axis, along [1 0 0]. Their component along it makes up 94% of their squared length, with each direction of k weighted by its splitting squared. Rashba's pattern makes up 75% of the spins' squared length, with the same weights."]}, "run_times": {"this_property": ["r²SCAN+SOC single point with band energies (4 atoms, 144 k-points, with a search for the band edges over many further k-points): 24 s on 4 vCPUs (Intel Xeon)."]}}